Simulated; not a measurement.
{"film": "amorphous WO₃", "gas": "HCl", "bond": "W–O", "reaction": "W–O + HCl → W–Cl + H–O", "method": "Plane-wave PAW DFT in VASP 6.6.1, at Γ, in fixed periodic cells with one molecule and no spin. The learned potential PET-MAD, with D3(BJ), proposed paths from each bond's roomiest sides, chose the bonds that DFT repeats, and chose the optimiser's steps. r²SCAN+rVV10 converged every minimum and saddle on its own forces at 400 eV, and relaxed down both sides of each saddle. Vibrations, and the energies that an outcome or a doubt quotes, are also at those settings. The other energies are single points at those structures, at 600 eV and with harder PAW datasets for most non-metals, in r²SCAN+rVV10, r²SCAN, rev-vdW-DF2 and PBE0-D3(BJ), of which the last three may prefer other structures. The top and the products were also tried as a triplet and with opposed spins, in r²SCAN+rVV10.", "cells": "The film is modelled by 6 periodic cells, with no surface, which were chosen from 7 for a low energy and a wide gap. First the learned potential PET-MAD-S 1.6 quenched them from the melt at a median of about 70 K/ps, with springs to keep hot anions from pairing. r²SCAN, in an earlier build of our DFT code, then aged each by keeping whichever of over 100 local disturbances lowered it, and r²SCAN+rVV10 relaxed it to zero stress. The cells that are wide enough to use are open ones, with large voids and many terminal O. This record uses 3 of them, with their atoms relaxed again in VASP.", "atoms_in_a_cell": {"O": 81, "W": 27}, "check_against_measurements": "These reactions missed our check against the literature, which is thin, and covers only H₂O and H₂ at Si–O, Ge–O, Si–Si and Si–N. With zero-point energies, r²SCAN+rVV10's lowest energies of reaction were 0.5 to 1.6 eV under four measured enthalpies, in silica, a sodium silicate and amorphous silicon, with one sign right. That mean error of 1.1 eV, or 530% of their size, misses both our first mark of 35% and the looser 0.3 eV that replaced it. Looking afterwards, we found each measured value between our lowest and typical ones, so these quickly made cells' most strained bonds are probably weaker than those that such measurements see. Only two of three measured orders were right, as H₂ came out harder to free from silicon than from its nitride. Two barriers met their mark of 25% on average, which says little: H₂'s release from silicon was 36% too high, and SiO₂'s typical barrier for H₂O matched a value that a model only extrapolates from the growth of cracks.", "known_errors": "In 14 such reactions of small molecules, all four functionals put the top too low against CCSD(T), by 0.16 to 0.23 eV on average (12 to 18%). So their agreement doesn't bound the error, and a rate may be 10³ to 10⁴ times too high at 25 °C, though tunnelling would raise the true one. Their energies of reaction were 0.03 to 0.05 eV off (4 to 8%). At 26 bonds in films, none of them a sulphide or selenide, our second DFT code agreed in r²SCAN+rVV10 to about 0.01 eV (1 to 2%). So did a 2×2×2 mesh, but for In₂O₃ and silicon's Si–Si, where it was 0.05 to 0.08 eV higher (3 to 13%). The search can miss the molecule's lowest pose near a bond, which leaves a barrier too low. The rest is by the learned potential. In a cell twice as wide, tops moved by 0.05 eV on average (3%) and products by 0.08 eV (13%), mostly down. The choice of random bonds leaves a typical value unsure by about 0.2 eV (11% of a top, and 27% of an energy of reaction), and a lowest value depends on these cells' few most strained bonds. The search is less sure in a film with a metal. In three of six such cases, twice the effort found a top or products 0.3 to 0.4 eV lower (about half the lowest values' mean size). It moved medians by up to 0.4 eV (45% of their mean size) for H₂O, and by up to 1.9 eV (160%) for HBr in Al₂O₃, so a large molecule's typical values in a dense film mean little.", "definitions": "The molecule H–Y splits across one of the film's bonds M–X, to give M–Y and X–H. Here M is W, X is O, and Y is the molecule's Cl. At a metal, Y usually ends among several cations, of which M is only one and needn't be the nearest, so a film's different bonds can give much the same products. Energies over the free gas include the strain of making room in a cell of fixed volume, which a surface would spare, and which can outweigh the bonds' own energies in a dense film or for a large molecule. The molecule reacts alone, inside the film. A second molecule, a surface, a charge or a radical can lower the barrier greatly. Other reactions, as where H goes to an atom that isn't bonded to M, weren't searched, and may be easier or end lower. These products too may lie lower once they have moved further apart. The top is the path's highest saddle, and the barrier counts from the lowest minimum found before it, which is usually the intact molecule near the bond or bound to M. Its way through the film to that minimum isn't included, and may be the slower step. The potential also proposed other forms of the molecule and of the products near the path's two ends, and the ways between those and the path weren't followed. The energy of reaction is that of the products' lowest form found. Where the film relaxed lower once the gas was taken away, energies count from that. Rates are for one bond, by harmonic transition-state theory, with no tunnelling or back reaction. Only the molecule, M, X and X's own H vibrate, none more softly than 60 cm⁻¹. A prefactor goes with the barrier as given, and so holds the zero-point term. The rate at 1 bar is the rate once there times the chance that a molecule is there, in equilibrium with an ideal gas, and free energies have each gas at 1 bar. The film needn't last at these temperatures.", "search": "The cells have 427 such bonds. The potential searched 24 at random, and 24 more whose tops or products were their cell's lowest in a quicker look at the rest. At the random ones it found a saddle at 19 and the molecule splitting at another bond first at 5. Those counts aren't DFT's. At each bond with a barrier the potential then tried eight more poses of the intact molecule, and any in which the film had moved far or settled was passed over. DFT relaxed the lowest if it looked likely to add at least 0.08 eV and a tenth to the barrier, beyond any lasting change of the film at the path's start. ", "summary_eV": {"the lowest top over the free gas": {"r²SCAN+rVV10": -0.22, "r²SCAN": 0.02, "rev-vdW-DF2": -0.11, "PBE0-D3(BJ)": 0.01, "note": "Of the 6 bonds studied, the molecule splits at another bond first at 2. By the potential, the molecule splits at another bond first at 5 of 24 random bonds, so it may have easier ways to react. M and X stay bonded."}, "the barrier at the bond with the lowest top": {"r²SCAN+rVV10": 0.2, "r²SCAN": 0.24, "rev-vdW-DF2": 0.22, "PBE0-D3(BJ)": 0.38, "note": "Of the 6 bonds studied, the molecule splits at another bond first at 2. By the potential, the molecule splits at another bond first at 5 of 24 random bonds, so it may have easier ways to react. M and X stay bonded."}, "the lowest energy of reaction": {"r²SCAN+rVV10": -1.27, "r²SCAN": -1.05, "rev-vdW-DF2": -1.15, "PBE0-D3(BJ)": -0.96}, "a typical top over the free gas": {"r²SCAN+rVV10": 0.52, "r²SCAN": 0.79, "rev-vdW-DF2": 0.6, "PBE0-D3(BJ)": 0.63, "note": "It's over 3 bonds. M and X stay bonded at 3 of them."}, "a typical barrier": {"note": "None is given at a metal, where it would mostly measure dragging a bound molecule from another cation to a crowded bond."}, "a typical energy of reaction": {"r²SCAN+rVV10": -0.13, "r²SCAN": 0.16, "rev-vdW-DF2": -0.01, "PBE0-D3(BJ)": 0.03, "note": "It's over 3 bonds. M and X stay bonded at 3 of them."}}, "methods_agree_on": {"the sign of the lowest energy of reaction": true, "the sign of a typical energy of reaction": false, "the order of the bonds' tops": true, "the order of their energies of reaction": false}, "bonds": [{"cell": 1, "atoms_M_and_X": [91, 67], "chosen_for": "being typical", "outcome": "The path has one saddle. M and X stay bonded in the products.", "over_the_free_gas_and_the_bare_film_eV": {"before the top": {"r²SCAN+rVV10": -0.46, "r²SCAN": -0.24, "rev-vdW-DF2": -0.41, "PBE0-D3(BJ)": -0.47}, "top": {"r²SCAN+rVV10": 0.53, "r²SCAN": 0.81, "rev-vdW-DF2": 0.57, "PBE0-D3(BJ)": 0.67}, "products": {"r²SCAN+rVV10": 0.0, "r²SCAN": 0.31, "rev-vdW-DF2": 0.1, "PBE0-D3(BJ)": 0.15}}, "barrier_eV": {"r²SCAN+rVV10": 0.99, "r²SCAN": 1.04, "rev-vdW-DF2": 0.98, "PBE0-D3(BJ)": 1.14}, "r²SCAN+rVV10": {"zero-point_energies_to_add_eV": {"before the top": 0.04, "top": 0.01, "products": 0.15}, "top's_imaginary_wavenumber_with_the_rest_of_the_film_held_per_cm": 201, "bare_film": {"M's_neighbours_Å": "O 1.75, O 1.89, O 1.90, O 1.93, O 1.96, O 2.12", "X's_neighbours_Å": "W 1.92, W 1.93", "angles_at_X_from_M_degrees": [109], "distances_Å": {"M–X": 1.93}, "Bader_charges": {"M": 3.07, "X": -1.04}, "gap_at_Γ_eV": {"r²SCAN+rVV10": 2.77, "PBE0-D3(BJ)": 4.51}}, "before the top": {"distances_Å": {"M–X": 1.93, "M–Y": 4.34, "Y–H": 1.29, "X–H": 3.01}, "Bader_charges": {"M": 3.08, "X": -1.04, "Y": -0.33, "H": 0.35}, "Y's_neighbours_Å": "H 1.29", "gap_at_Γ_eV": {"r²SCAN+rVV10": 2.38, "PBE0-D3(BJ)": 4.02}}, "top": {"distances_Å": {"M–X": 2.07, "M–Y": 3.03, "Y–H": 1.63, "X–H": 1.12}, "Bader_charges": {"M": 3.05, "X": -1.18, "Y": -0.53, "H": 0.6}, "gap_at_Γ_eV": {"r²SCAN+rVV10": 1.7, "PBE0-D3(BJ)": 3.27}}, "products": {"distances_Å": {"M–X": 2.1, "M–Y": 2.36, "Y–H": 2.49, "X–H": 0.98}, "Bader_charges": {"M": 3.01, "X": -1.24, "Y": -0.43, "H": 0.71}, "Y's_neighbours_Å": "W 2.36", "gap_at_Γ_eV": {"r²SCAN+rVV10": 2.52, "PBE0-D3(BJ)": 4.19}}, "atoms_about_M_at_the_top_Å": "W(M) 0.00 0.00 0.00; O -1.47 -0.38 0.89; O -0.94 0.63 -1.51; O -0.01 -1.68 -0.93; O 0.00 1.86 0.58; O(X) 0.78 -1.25 1.45; O 1.63 0.34 -1.24; H(H) 1.71 -0.70 1.73; Cl(Y) 2.61 0.63 1.41; W -0.75 -2.05 2.41; O -1.04 -3.08 0.88; O -0.73 -0.38 3.48; O 0.07 -3.08 3.48; O 3.60 -2.63 1.55; O 2.90 -1.34 4.03", "rates": {"25 °C": {"log10_prefactor_per_s": 12.3, "log10_rate_once_there_per_s": -4.4, "log10_rate_at_1_bar_per_s": -4.5, "its_range_over_the_methods": [-8.4, -4.5], "free_energy_of_reaction_eV": 0.58}, "400 °C": {"log10_prefactor_per_s": 11.8, "log10_rate_once_there_per_s": 4.4, "log10_rate_at_1_bar_per_s": 1.3, "its_range_over_the_methods": [-0.8, 1.3], "free_energy_of_reaction_eV": 1.15}, "900 °C": {"log10_prefactor_per_s": 11.7, "log10_rate_once_there_per_s": 7.4, "log10_rate_at_1_bar_per_s": 3.2, "its_range_over_the_methods": [2.0, 3.2], "free_energy_of_reaction_eV": 1.89}}}}, {"cell": 1, "atoms_M_and_X": [102, 60], "chosen_for": "being typical", "outcome": "The path has one saddle. The barrier counts from another minimum of the molecule's, which lies 0.12 eV under the path's start. M and X stay bonded in the products.", "over_the_free_gas_and_the_bare_film_eV": {"before the top": {"r²SCAN+rVV10": -0.06, "r²SCAN": 0.27, "rev-vdW-DF2": 0.09, "PBE0-D3(BJ)": 0.06}, "top": {"r²SCAN+rVV10": 0.52, "r²SCAN": 0.84, "rev-vdW-DF2": 0.64, "PBE0-D3(BJ)": 0.69}, "products": {"r²SCAN+rVV10": -0.25, "r²SCAN": 0.07, "rev-vdW-DF2": -0.12, "PBE0-D3(BJ)": 0.02}}, "barrier_eV": {"r²SCAN+rVV10": 0.58, "r²SCAN": 0.58, "rev-vdW-DF2": 0.54, "PBE0-D3(BJ)": 0.63}, "r²SCAN+rVV10": {"zero-point_energies_to_add_eV": {"before the top": 0.05, "top": -0.01, "products": 0.15}, "top's_imaginary_wavenumber_with_the_rest_of_the_film_held_per_cm": 693, "bare_film": {"M's_neighbours_Å": "O 1.69, O 1.78, O 1.90, O 1.94, O 2.04", "X's_neighbours_Å": "W 1.69", "distances_Å": {"M–X": 1.69}, "Bader_charges": {"M": 2.98, "X": -0.78}, "gap_at_Γ_eV": {"r²SCAN+rVV10": 2.77, "PBE0-D3(BJ)": 4.51}}, "before the top": {"distances_Å": {"M–X": 1.69, "M–Y": 4.01, "Y–H": 1.29, "X–H": 3.37}, "Bader_charges": {"M": 2.98, "X": -0.78, "Y": -0.35, "H": 0.37}, "Y's_neighbours_Å": "H 1.29", "gap_at_Γ_eV": {"r²SCAN+rVV10": 2.32, "PBE0-D3(BJ)": 3.96}}, "top": {"distances_Å": {"M–X": 1.77, "M–Y": 2.81, "Y–H": 1.46, "X–H": 1.33}, "Bader_charges": {"M": 3.0, "X": -0.91, "Y": -0.51, "H": 0.49}, "gap_at_Γ_eV": {"r²SCAN+rVV10": 2.31, "PBE0-D3(BJ)": 3.94}}, "products": {"distances_Å": {"M–X": 1.88, "M–Y": 2.38, "Y–H": 2.47, "X–H": 0.97}, "Bader_charges": {"M": 3.01, "X": -1.1, "Y": -0.55, "H": 0.68}, "Y's_neighbours_Å": "W 2.38", "gap_at_Γ_eV": {"r²SCAN+rVV10": 2.34, "PBE0-D3(BJ)": 3.95}}, "atoms_about_M_at_the_top_Å": "W(M) 0.00 0.00 0.00; O 1.73 0.22 -0.12; O(X) -0.58 1.32 -1.03; O -0.13 -1.45 -1.19; O -0.52 -1.41 1.27; O -0.26 1.01 1.76; H(H) -1.85 1.18 -0.68; Cl(Y) -2.77 0.42 0.16; O -0.59 -0.43 -3.41; O -2.89 1.80 2.82; O -4.21 -1.07 -1.75", "rates": {"25 °C": {"log10_prefactor_per_s": 13.2, "log10_rate_once_there_per_s": 3.4, "log10_rate_at_1_bar_per_s": -3.4, "its_range_over_the_methods": [-8.9, -3.4], "free_energy_of_reaction_eV": 0.33}, "400 °C": {"log10_prefactor_per_s": 12.6, "log10_rate_once_there_per_s": 8.3, "log10_rate_at_1_bar_per_s": 1.4, "its_range_over_the_methods": [-1.0, 1.4], "free_energy_of_reaction_eV": 0.91}, "900 °C": {"log10_prefactor_per_s": 12.4, "log10_rate_once_there_per_s": 9.9, "log10_rate_at_1_bar_per_s": 3.2, "its_range_over_the_methods": [1.8, 3.2], "free_energy_of_reaction_eV": 1.65}}}}, {"cell": 2, "atoms_M_and_X": [92, 23], "chosen_for": "being typical", "outcome": "The path has one saddle. M and X stay bonded in the products.", "over_the_free_gas_and_the_bare_film_eV": {"before the top": {"r²SCAN+rVV10": -0.53, "r²SCAN": -0.31, "rev-vdW-DF2": -0.47, "PBE0-D3(BJ)": -0.54}, "top": {"r²SCAN+rVV10": 0.5, "r²SCAN": 0.73, "rev-vdW-DF2": 0.6, "PBE0-D3(BJ)": 0.54}, "products": {"r²SCAN+rVV10": -0.14, "r²SCAN": 0.11, "rev-vdW-DF2": -0.01, "PBE0-D3(BJ)": -0.07}}, "barrier_eV": {"r²SCAN+rVV10": 1.03, "r²SCAN": 1.04, "rev-vdW-DF2": 1.08, "PBE0-D3(BJ)": 1.08}, "r²SCAN+rVV10": {"zero-point_energies_to_add_eV": {"before the top": 0.05, "top": 0.0, "products": 0.15}, "top's_imaginary_wavenumber_with_the_rest_of_the_film_held_per_cm": 737, "bare_film": {"M's_neighbours_Å": "O 1.71, O 1.80, O 1.81, O 1.86", "X's_neighbours_Å": "W 1.81, W 2.07", "angles_at_X_from_M_degrees": [124], "distances_Å": {"M–X": 1.81}, "Bader_charges": {"M": 2.9, "X": -1.08}, "gap_at_Γ_eV": {"r²SCAN+rVV10": 2.59, "PBE0-D3(BJ)": 4.34}}, "before the top": {"distances_Å": {"M–X": 1.81, "M–Y": 4.24, "Y–H": 1.3, "X–H": 3.18}, "Bader_charges": {"M": 2.9, "X": -1.08, "Y": -0.37, "H": 0.37}, "Y's_neighbours_Å": "H 1.30", "gap_at_Γ_eV": {"r²SCAN+rVV10": 2.61, "PBE0-D3(BJ)": 4.32}}, "top": {"distances_Å": {"M–X": 1.93, "M–Y": 2.65, "Y–H": 1.5, "X–H": 1.26}, "Bader_charges": {"M": 2.89, "X": -1.17, "Y": -0.48, "H": 0.51}, "gap_at_Γ_eV": {"r²SCAN+rVV10": 2.44, "PBE0-D3(BJ)": 4.11}}, "products": {"distances_Å": {"M–X": 2.06, "M–Y": 2.32, "Y–H": 3.59, "X–H": 0.98}, "Bader_charges": {"M": 2.87, "X": -1.26, "Y": -0.5, "H": 0.68}, "Y's_neighbours_Å": "W 2.32", "gap_at_Γ_eV": {"r²SCAN+rVV10": 2.43, "PBE0-D3(BJ)": 4.11}}, "atoms_about_M_at_the_top_Å": "W(M) 0.00 0.00 0.00; O -1.25 -0.97 -0.64; O 1.35 -0.15 -1.17; O 0.60 -0.72 1.61; O(X) -0.28 1.89 -0.26; H(H) -1.06 1.90 0.73; Cl(Y) -1.66 1.03 1.79; O 2.29 2.14 0.30; W 1.19 3.35 -0.47; O 0.66 3.33 -2.21; O 0.27 4.30 0.72; O -4.10 -0.53 1.49; O -2.69 3.76 1.86", "rates": {"25 °C": {"log10_prefactor_per_s": 12.7, "log10_rate_once_there_per_s": -4.7, "log10_rate_at_1_bar_per_s": -4.7, "its_range_over_the_methods": [-6.8, -4.7], "free_energy_of_reaction_eV": 0.45}, "400 °C": {"log10_prefactor_per_s": 12.2, "log10_rate_once_there_per_s": 4.5, "log10_rate_at_1_bar_per_s": 1.6, "its_range_over_the_methods": [0.0, 1.6], "free_energy_of_reaction_eV": 1.03}, "900 °C": {"log10_prefactor_per_s": 12.0, "log10_rate_once_there_per_s": 7.6, "log10_rate_at_1_bar_per_s": 3.4, "its_range_over_the_methods": [2.5, 3.4], "free_energy_of_reaction_eV": 1.77}}}}, {"cell": 2, "atoms_M_and_X": [94, 4], "chosen_for": "low products", "outcome": "By DFT, the molecule splits at another bond first, so only these products are given, as DFT relaxed them from the potential's.", "over_the_free_gas_and_the_bare_film_eV": {"products": {"r²SCAN+rVV10": -1.27, "r²SCAN": -1.05, "rev-vdW-DF2": -1.15, "PBE0-D3(BJ)": -0.96}}, "r²SCAN+rVV10": {"zero-point_energies_to_add_eV": {"products": 0.15}, "bare_film": {"M's_neighbours_Å": "O 1.71, O 1.76, O 1.89, O 1.96, O 2.08", "X's_neighbours_Å": "W 1.76, W 2.44", "angles_at_X_from_M_degrees": [126], "distances_Å": {"M–X": 1.76}, "Bader_charges": {"M": 2.94, "X": -1.01}, "gap_at_Γ_eV": {"r²SCAN+rVV10": 2.59, "PBE0-D3(BJ)": 4.34}}, "products": {"distances_Å": {"M–X": 2.28, "M–Y": 2.33, "Y–H": 2.61, "X–H": 0.97}, "Bader_charges": {"M": 2.95, "X": -1.32, "Y": -0.51, "H": 0.64}, "Y's_neighbours_Å": "W 2.33", "gap_at_Γ_eV": {"r²SCAN+rVV10": 2.53, "PBE0-D3(BJ)": 4.18}}, "atoms_about_M_in_the_products_Å": "W(M) 0.00 0.00 0.00; O -1.22 0.27 1.16; O -0.84 -1.02 -1.26; O 0.77 -1.61 0.84; O -0.41 1.59 -1.15; O(X) 1.74 -0.59 -1.35; Cl(Y) 1.68 1.29 0.97; H(H) 2.47 0.02 -1.17; W 2.15 -2.57 0.09; O 3.46 -1.21 0.75; O 0.59 -2.12 -3.26; W 2.40 -1.97 -3.09; O 3.26 -2.61 -1.55; O 3.17 -0.47 -3.81", "rates": {"25 °C": {"free_energy_of_reaction_eV": -0.67}, "400 °C": {"free_energy_of_reaction_eV": -0.08}, "900 °C": {"free_energy_of_reaction_eV": 0.67}}}}, {"cell": 2, "atoms_M_and_X": [106, 67], "chosen_for": "a low top", "no_result": "r²SCAN+rVV10 gave no result here. The path has a hump, at which no saddle was found."}, {"cell": 3, "atoms_M_and_X": [83, 47], "chosen_for": "a low top", "outcome": "By DFT, the molecule splits at another bond first, so only these products are given, as DFT relaxed them from the potential's. M and X stay bonded in the products.", "over_the_free_gas_and_the_bare_film_eV": {"products": {"r²SCAN+rVV10": -1.2, "r²SCAN": -0.96, "rev-vdW-DF2": -1.02, "PBE0-D3(BJ)": -1.19}}, "r²SCAN+rVV10": {"zero-point_energies_to_add_eV": {"products": 0.13}, "bare_film": {"M's_neighbours_Å": "O 1.70, O 1.78, O 1.82, O 1.84", "X's_neighbours_Å": "W 1.70", "distances_Å": {"M–X": 1.7}, "Bader_charges": {"M": 2.91, "X": -0.82}, "gap_at_Γ_eV": {"r²SCAN+rVV10": 2.69, "PBE0-D3(BJ)": 4.42}}, "products": {"distances_Å": {"M–X": 1.84, "M–Y": 2.78, "Y–H": 4.09, "X–H": 0.98}, "Bader_charges": {"M": 2.98, "X": -1.11, "Y": -0.56, "H": 0.68}, "Y's_neighbours_Å": "W 2.49, W 2.78", "other_bonds_changed": {"made": {"W–Cl(Y)": 1}}, "gap_at_Γ_eV": {"r²SCAN+rVV10": 2.65, "PBE0-D3(BJ)": 4.27}}, "atoms_about_M_in_the_products_Å": "W(M) 0.00 0.00 0.00; O -0.61 1.11 -1.20; O 1.22 -0.80 -1.03; O 0.56 1.13 1.29; O(X) -1.51 -0.94 0.47; H(H) -2.29 -0.99 -0.12; Cl(Y) 1.25 -1.73 1.78; O -1.15 -2.36 -2.13; O -3.22 -0.38 -1.90; O 2.93 0.44 2.37; W 3.69 -1.29 2.07; O 1.77 -4.27 0.41", "rates": {"25 °C": {"free_energy_of_reaction_eV": -0.63}, "400 °C": {"free_energy_of_reaction_eV": -0.05}, "900 °C": {"free_energy_of_reaction_eV": 0.68}}}}, {"cell": 3, "atoms_M_and_X": [108, 71], "chosen_for": "a low top", "outcome": "The path has one saddle. With the rest of the film held, the reacting atoms have no unstable vibration at the top, so their softest stands in for it, and any rate is rougher. M and X stay bonded in the products.", "over_the_free_gas_and_the_bare_film_eV": {"before the top": {"r²SCAN+rVV10": -0.42, "r²SCAN": -0.22, "rev-vdW-DF2": -0.32, "PBE0-D3(BJ)": -0.37}, "top": {"r²SCAN+rVV10": -0.22, "r²SCAN": 0.02, "rev-vdW-DF2": -0.11, "PBE0-D3(BJ)": 0.01}, "products": {"r²SCAN+rVV10": -1.09, "r²SCAN": -0.83, "rev-vdW-DF2": -0.94, "PBE0-D3(BJ)": -0.78}}, "barrier_eV": {"r²SCAN+rVV10": 0.2, "r²SCAN": 0.24, "rev-vdW-DF2": 0.22, "PBE0-D3(BJ)": 0.38}, "r²SCAN+rVV10": {"zero-point_energies_to_add_eV": {"before the top": 0.06, "top": 0.02, "products": 0.12}, "bare_film": {"M's_neighbours_Å": "O 1.70, O 1.79, O 1.85, O 1.85, O 2.26", "X's_neighbours_Å": "W 1.70", "distances_Å": {"M–X": 1.7}, "Bader_charges": {"M": 2.98, "X": -0.8}, "gap_at_Γ_eV": {"r²SCAN+rVV10": 2.69, "PBE0-D3(BJ)": 4.42}}, "before the top": {"distances_Å": {"M–X": 1.7, "M–Y": 3.11, "Y–H": 1.29, "X–H": 3.15}, "Bader_charges": {"M": 2.98, "X": -0.8, "Y": -0.25, "H": 0.31}, "Y's_neighbours_Å": "H 1.29", "gap_at_Γ_eV": {"r²SCAN+rVV10": 2.68, "PBE0-D3(BJ)": 4.41}}, "top": {"distances_Å": {"M–X": 1.75, "M–Y": 3.76, "Y–H": 1.41, "X–H": 1.39}, "Bader_charges": {"M": 3.02, "X": -0.92, "Y": -0.48, "H": 0.5}, "other_bonds_changed": {"made": {"W–Cl(Y)": 1}}, "gap_at_Γ_eV": {"r²SCAN+rVV10": 2.64, "PBE0-D3(BJ)": 4.33}}, "products": {"distances_Å": {"M–X": 1.86, "M–Y": 2.57, "Y–H": 2.86, "X–H": 0.97}, "Bader_charges": {"M": 3.08, "X": -1.13, "Y": -0.57, "H": 0.68}, "Y's_neighbours_Å": "W 2.57, W 2.63", "other_bonds_changed": {"made": {"W–Cl(Y)": 1}}, "gap_at_Γ_eV": {"r²SCAN+rVV10": 2.6, "PBE0-D3(BJ)": 4.26}}, "atoms_about_M_at_the_top_Å": "W(M) 0.00 0.00 0.00; O(X) -0.98 -0.91 1.13; O 1.53 0.63 0.69; O -0.33 0.58 -1.75; O 0.52 -1.60 -0.89; O -1.07 1.54 0.44; H(H) -2.35 -0.80 0.87; O -1.88 -2.83 -0.98; Cl(Y) -3.69 -0.59 0.48; W -4.10 1.16 -1.62; O -5.62 0.47 -1.33", "rates": {"25 °C": {"log10_prefactor_per_s": 12.5, "log10_rate_once_there_per_s": 9.1, "log10_rate_at_1_bar_per_s": 8.5, "its_range_over_the_methods": [4.7, 8.5], "free_energy_of_reaction_eV": -0.53}, "400 °C": {"log10_prefactor_per_s": 11.9, "log10_rate_once_there_per_s": 10.4, "log10_rate_at_1_bar_per_s": 6.6, "its_range_over_the_methods": [4.8, 6.6], "free_energy_of_reaction_eV": 0.03}, "900 °C": {"log10_prefactor_per_s": 11.8, "log10_rate_once_there_per_s": 10.9, "log10_rate_at_1_bar_per_s": 6.1, "its_range_over_the_methods": [5.1, 6.1], "free_energy_of_reaction_eV": 0.74}}}}], "run_times": ["r²SCAN+rVV10 relaxation of the film alone, in VASP, 3 runs (108 atoms): 935 to 4,191 s each on 16 vCPUs (AMD EPYC, Intel Xeon).", "a search for the reaction's paths with the learned potential PET-MAD and D3(BJ), 3 runs (110 atoms): 4,366 to 4,799 s each on 8 vCPUs (Intel Xeon).", "r²SCAN+rVV10 search for the saddle and its two sides, in VASP, with the learned potential PET-MAD choosing the steps, 7 runs (110 atoms): 4,636 to 25,446 s each on 16 vCPUs (AMD EPYC).", "r²SCAN+rVV10 relaxation of the products, in VASP, with the learned potential PET-MAD choosing the steps, 7 runs (110 atoms): 637 to 6,855 s each on 16 vCPUs (AMD EPYC, Intel Xeon).", "r²SCAN+rVV10 relaxation of the film once the gas is taken out, in VASP, with the learned potential PET-MAD choosing the steps, 6 runs (108 atoms): 724 to 10,281 s each on 16 vCPUs (AMD EPYC, Intel Xeon).", "a search for the molecule's other poses with the learned potential PET-MAD and D3(BJ), 4 runs (110 atoms): 70 to 133 s each on 4 vCPUs (AMD EPYC).", "single points in r²SCAN+rVV10, then rev-vdW-DF2, then r²SCAN, then PBE0-D3(BJ), in VASP, 18 runs (2 to 110 atoms): 176 to 8,684 s each on 16 vCPUs (AMD EPYC, Intel Xeon).", "r²SCAN+rVV10 vibrations of the reacting atoms, by finite differences, in VASP, 20 runs (108 to 110 atoms): 1,118 to 5,820 s each on 16 vCPUs (AMD EPYC, Intel Xeon).", "r²SCAN+rVV10 single points with no spin, opposed spins and as a triplet, in VASP, 10 runs (110 atoms): 2,127 to 10,742 s each on 16 vCPUs (AMD EPYC, Intel Xeon).", "r²SCAN+rVV10 relaxation of the intact molecule, in VASP, with the learned potential PET-MAD choosing the steps (110 atoms): 272 s on 16 vCPUs (AMD EPYC).", "r²SCAN+rVV10 relaxation and vibrations of the free gas, in VASP (2 atoms): 303 s on 16 vCPUs (Intel Xeon)."]}